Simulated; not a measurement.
{"formula": "SrHgGeSe4", "space_group": "Ama2", "property": "Pockels effect", "method": {"name": "r²SCAN perturbation theory for χ⁽²⁾, the Raman tensors and the Born charges, and r²SCAN+rVV10 finite displacements for the vibrations at Γ, in a clamped cell at 0 K and at low optical frequency", "program": "The DFT code, with our own scripts for combining those by Veithen, Gonze and Ghosez's formula", "known_error": "In our tests on three crystals whose gaps in r²SCAN are under 1.5 eV, CdSe's r was 0.9 times the measured one, GaAs's 1.4 times, and CuCl's had the wrong sign."}, "notes": ["r is in Voigt's notation, with x, y and z along a, b and c. Symmetry gives the entries that aren't listed, and all change sign in the inverted crystal.", "Each largest value is over all polarisations of the light and directions of the field. The field's sense, which isn't given, is the one that makes r positive, and its parts' signs follow that.", "A field E changes the refractive index n by −n³rE/2.", "The tests that give the known error had no compound of Hg.", "The values leave out spin–orbit coupling.", "The remaining notes are on the crystal's structure and ground state.", "The gap in r²SCAN+rVV10 is typically 20 to 30% too narrow, by our tests."], "structure": {"cell": {"a": 10.827, "b": 10.739, "c": 6.687}, "sites": [["Sr", "4a", 0, 0, 0], ["Hg", "4b", 0.25, 0.1675, 0.4406], ["Ge", "4b", 0.25, 0.2821, 0.9834], ["Se", "4b", 0.25, 0.0896, 0.8022], ["Se", "4b", 0.25, 0.4357, 0.7379], ["Se", "8c", 0.0755, 0.2709, 0.1973]], "relaxed_in": "r²SCAN+rVV10", "starting_structure": "a measured one from the Crystallography Open Database"}, "values": {"largest_r_pm_per_V": 2.71, "largest_n3r_pm_per_V": 62.7, "largest_n3r_over_the_permittivity_along_the_field_pm_per_V": 4.83, "of_the_largest_r": {"light_polarised": "along c", "field": "along c", "electrons_part_pm_per_V": 0.85, "ions_part_pm_per_V": 1.86, "clamped_permittivity_along_the_field": 13.0, "vibrations_that_give_most": [{"frequency_cm-1": 195, "part_pm_per_V": -1.85, "kinetic_energy": "84% on Se and 11% on Hg"}, {"frequency_cm-1": 103, "part_pm_per_V": 1.14, "kinetic_energy": "62% on Se, 27% on Hg and 10% on Ge"}, {"frequency_cm-1": 145, "part_pm_per_V": 1.04, "kinetic_energy": "88% on Se and 10% on Ge"}]}, "r_pm_per_V": {"r33": -2.71, "r23": 2.53, "r13": -2.46, "r42": 2.07, "r51": 0.17}, "electrons_parts_pm_per_V": {"r33": -0.85, "r23": 2.67, "r13": -1.95, "r42": 2.13, "r51": -1.36}, "ions_parts_pm_per_V": {"r33": -1.86, "r23": -0.14, "r13": -0.51, "r42": -0.06, "r51": 1.53}, "refractive_indices_for_light_polarised": {"along a": 2.382, "along b": 2.551, "along c": 2.851}}, "ground_state": {"method": "r²SCAN+rVV10", "program": "dft", "energy_above_hull_meV_per_atom": 0, "magnetic_order": "none"}, "notes_on_the_results": {"notes": ["The electrons' response keeps r²SCAN's own gap, which is about 1.5 eV on its k-mesh, though a mesh can miss the band edges. The cell is clamped, as above its acoustic resonances, so the part that a piezoelectric strain adds is left out.", "The product n³r is largest for about the same light and field as r.", "The ratio of n³r to the clamped permittivity along the field is largest for about the same light and field as r."]}, "run_times": {"this_property": ["r²SCAN DFPT Raman tensors and χ⁽²⁾ with their ground state (14 atoms, 48 k-points, 144-point k-mesh for the density and further k-points of its own for the field's response): 20 min on 16 vCPUs (Intel Xeon).", "r²SCAN+rVV10 finite-difference Γ-point phonons with their ground state (14 atoms, 75 k-points): 5.5 min on 16 vCPUs (Intel Xeon).", "r²SCAN DFPT permittivity and Born charges with their ground state (14 atoms, 75 k-points, further k-points of its own for the field's response): 64 s on 16 vCPUs (AMD EPYC).", "Together these used 7.0 vCPU-hours."]}}